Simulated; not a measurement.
{"formula": "La5Ni6Al11", "space_group": "Cmmm", "property": "relaxed structure and formation energy", "method": {"name": "r²SCAN", "program": "dft", "known_error": "On alloys and other crystals with few anions or none in our tests, it missed measured formation enthalpies by 0.05 eV per atom and volumes by 1.5% on average. Its competing phases and elements may have used any of our builds. Put on one zero, their energies agreed within 0.13 meV per atom in nine of ten, but about one magnetic run in fifty ended in another state."}, "notes": ["A learned potential took the relaxation's first steps, and DFT finished it. No distortion of lower symmetry was looked for, except any that an order of spins or orbitals brings, so the crystal may be unstable against one.", "The hull is built from a list of measured and predicted phases of these elements, in the same method. Most of those were relaxed by a learned potential and then loosely by DFT, which in a few left the potential's cell as it was.", "In our tests the cohesive energies of 22 transition metals missed by 0.4 eV per atom on average, and a compound carries its elements' errors in proportion.", "The states at the Fermi level are averaged over about 0.1 eV.", "A label such as La1 counts that element's sites, in the structure's order.", "The formation energy is relative to double hcp La, ferromagnetic fcc Ni and fcc Al.", "Our list of phases has no other structure of this formula, so none was compared."], "values": {"formation_energy_eV_per_atom": -0.557, "energy_above_hull_meV_per_atom": 65, "cohesive_energy_eV_per_atom": 4.52, "band_gap_eV": 0.0, "states_at_fermi_level_per_eV_per_atom": 0.37, "unenhanced_sommerfeld_coefficient_mJ_per_K2_per_mol_of_atoms": 0.88, "density_g_per_cm3": 5.44, "volume_Å3_per_atom": 18.64, "magnetic_order": "none", "dimensions_of_bonding": 3, "is_polar": false, "nearest_neighbours_Å": {"Ni–Al": 2.45, "La–Ni": 2.77, "La–Al": 3.1}, "neighbours": {"La1": "10 Al (2 at 3.10, 4 at 3.24 and 4 at 3.46 Å) and 8 Ni at 3.11 Å", "La2": "3 Ni (1 at 2.77 and 2 at 3.12 Å), 10 Al at 3.17 to 3.41 Å and 2 La at 3.64 and 3.94 Å [1 more Ni at 3.74 Å]", "Ni1": "5 Al (2 at 2.45, 2 at 2.57 and 1 at 2.72 Å), 1 Ni at 2.54 Å and 4 La at 3.12 Å", "Ni2": "5 Al (1 at 2.46, 2 at 2.48 and 2 at 2.69 Å), 1 Ni at 2.47 Å and 3 La (1 at 2.77 and 2 at 3.11 Å)", "Al1": "4 Ni at 2.45 Å, 4 Al at 3.06 Å and 4 La at 3.17 Å", "Al2": "2 Ni at 2.57 Å (59° apart), 6 Al (2 at 2.85, 2 at 2.89 and 2 at 3.06 Å) and 4 La at 3.26 Å", "Al3": "2 Ni at 2.46 Å (104° apart), 6 Al (2 at 2.85 and 4 at 2.88 Å) and 4 La (2 at 3.31 and 2 at 3.46 Å) [distorted cuboctahedron]", "Al4": "5 Ni (4 at 2.69 and 1 at 2.72 Å), 2 Al at 2.80 Å and 5 La (1 at 3.10 and 4 at 3.25 Å)", "Al5": "2 Ni at 2.48 Å (115° apart), 4 Al (1 at 2.80, 2 at 2.88 and 1 at 2.89 Å) and 5 La (2 at 3.20, 1 at 3.24 and 2 at 3.41 Å)"}, "lowest_mixture_of_other_formulas": [{"formula": "LaNiAl2", "space_group": "Cmcm", "share_of_atoms": 0.727, "formation_energy_eV_per_atom": -0.611, "structure_is_by_analogy": true}, {"formula": "LaNi2Al3", "space_group": "Cmcm", "share_of_atoms": 0.273, "formation_energy_eV_per_atom": -0.654, "structure_is_from": "the Materials Project"}], "energy_above_that_mixture_meV_per_atom": 65}, "structure": {"cell": {"a": 13.814, "b": 14.17, "c": 4.19}, "sites": [["La", "2a", 0, 0, 0], ["La", "8q", 0.1428, 0.3249, 0.5], ["Ni", "4i", 0, 0.4102, 0], ["Ni", "8q", 0.0893, 0.1364, 0.5], ["Al", "2c", 0.5, 0, 0.5], ["Al", "4g", 0.3387, 0, 0], ["Al", "4h", 0.199, 0, 0.5], ["Al", "4i", 0, 0.2185, 0], ["Al", "8p", 0.1859, 0.1394, 0]], "relaxed_in": "r²SCAN", "before_relaxation": {"source": "a guess, made by putting other elements into another crystal's structure, and relaxing or resizing it with learned potentials", "space_group": "Cmmm", "cell": {"a": 13.869, "b": 14.171, "c": 4.179}, "sites": [["La", "2a", 0, 0, 0], ["La", "8q", 0.1429, 0.3254, 0.5], ["Ni", "4i", 0, 0.4103, 0], ["Ni", "8q", 0.0884, 0.1372, 0.5], ["Al", "2c", 0.5, 0, 0.5], ["Al", "4g", 0.3376, 0, 0], ["Al", "4h", 0.197, 0, 0.5], ["Al", "4i", 0, 0.2196, 0], ["Al", "8p", 0.1842, 0.1395, 0]]}}, "notes_on_the_results": {"notes": ["The relaxed crystal is itself among the listed phases, one built by analogy with a form of La₅Ni₆In₁₁.", "No lower state came from starting with parallel or opposed spins."]}, "run_times": {"relaxation_and_ground_state": ["The learned potential PET-OMat, first guess at the structure, which DFT may not use (22 atoms): 10 s on 4 vCPUs (AMD EPYC).", "r²SCAN single point, 3 runs (22 atoms): from 28 s (80 k-points, light settings) to 33 s (24 k-points, spin-polarised) on 4 vCPUs (Intel Xeon), summing to 92 s.", "r²SCAN single point, 9 runs: from 8 s (22 atoms, 216 k-points) to 69 s (22 atoms, 80 k-points, spin-polarised, light settings) on 16 vCPUs, summing to 4.9 min.", "r²SCAN relaxation (22 atoms, 90 k-points, 6 steps): 21 s on 16 vCPUs (Intel Xeon).", "r²SCAN single point with band energies (22 atoms, 108 k-points, bands at 97 k-points): 20 s on 16 vCPUs (AMD EPYC).", "Together these used 96 vCPU-minutes."]}}